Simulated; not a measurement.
{"formula": "C8H6CrO3", "space_group": "P2_1/c", "property": "magnetic ground state among collinear orders", "method": {"name": "r²SCAN+rVV10", "program": "dft", "known_error": "On insulators without a U in our tests, it told rightly whether a magnet has a net moment or is an antiferromagnet in 124 of 135, missed measured ordered moments by 0.4 μB on average, and gave an order to 9 of 22 that really have none. Its competing phases and elements may have used any of our builds. Put on one zero, their energies agreed within 0.13 meV per atom in nine of ten, but about one magnetic run in fifty ended in another state."}, "notes": ["In a crystal of molecules, the gap in r²SCAN+rVV10 was typically 35 to 45% narrower than by G₀W₀ in our tests."], "structure": {"cell": {"a": 10.647, "b": 6.978, "c": 11.896, "beta": 121.21}, "sites": [["Cr", "4e", 0.229, 0.0114, 0.199], ["H", "4e", 0.0678, 0.0287, 0.0754], ["H", "4e", 0.1606, 0.6055, 0.1819], ["H", "4e", 0.1803, 0.7434, 0.4842], ["H", "4e", 0.3898, 0.7341, 0.4097], ["H", "4e", 0.4203, 0.5176, 0.5897], ["H", "4e", 0.45, 0.0325, 0.6484], ["C", "4e", 0.0813, 0.5182, 0.7321], ["C", "4e", 0.1824, 0.2135, 0.0873], ["C", "4e", 0.2456, 0.7008, 0.1922], ["C", "4e", 0.2564, 0.7193, 0.5877], ["C", "4e", 0.2982, 0.1957, 0.3261], ["C", "4e", 0.3664, 0.7306, 0.8125], ["C", "4e", 0.3834, 0.6011, 0.6433], ["C", "4e", 0.4513, 0.608, 0.7819], ["O", "4e", 0.0163, 0.0435, 0.7528], ["O", "4e", 0.1465, 0.1633, 0.5118], ["O", "4e", 0.3419, 0.1849, 0.9048]], "relaxed_in": "r²SCAN+rVV10", "starting_structure": "a measured one from the Crystallography Open Database"}, "values": {"magnetic_order": "none", "kind_of_order_is_decided_in_this_method": true, "net_moment_μB_per_formula_unit": 0.0}, "ground_state": {"method": "r²SCAN+rVV10", "program": "dft", "energy_above_hull_meV_per_atom": 389}, "notes_on_the_results": {"notes": ["Its volume ends 8% smaller than in the measured structure from which it began. The calculation leaves out thermal and zero-point expansion.", "No moments survive from a start with parallel spins."]}}